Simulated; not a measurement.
{"series": "Ions by the loss of CO from PtClₙ(CO), in the gas", "what_changes": "the number of Cl ligands, n", "about": "These values are gathered from the members' own records, and the series may have further members that aren't given here. A pair of members is compared in the methods that have both. The methods disagree on it if two put it in opposite orders, each by more than any stated margin, and it's otherwise too close to tell if one is within that margin. Signs are counted likewise. A percentage is null where the mean size is within the margin. Agreement between methods doesn't show that they're right.", "quantities": [{"quantity": "the threshold at 0 K of dissociative ionisation, in eV", "methods_and_checks": ["A threshold is the least energy that an electron has to bring for the parts at rest, with no barrier or resonance calculated, and a negative one means that the step gives out energy. Single points in PySCF, in a triple-zeta basis with diffuse functions (quadruple zeta for CCSD(T)), on ωB97X-D3(BJ) structures, with a shared spin–orbit shift and, unless the value is vertical, zero-point energy. A member may never have been made. Each ion has the lowest form that any start reached. Other isomers weren't searched for, and may lie lower. The check that follows covers only the members that are marked as within it. On 16 measured thresholds of dissociative ionisation (of halomethanes, three hydrides and three carbonyls), ωB97M-V is off by a mean of 0.25 eV (2.1%), which passes the limit of 3% that was set beforehand, as do its trends."], "members": [{"member": "e⁻ + Pt(CO) → Pt⁺ + CO + 2 e⁻", "note": "ωB97M-V is 0.53 eV from CCSD(T) for this value, so the main value is unsure. CCSD(T) is unsure, since its triples move it by 0.60 eV for this value. Its own record has more doubts.", "ωB97M-V": 11.19, "PBE0-D3(BJ)": 11.95, "r²SCAN-D4": 12.52, "B2GP-PLYP-D3(BJ)": 11.97, "CCSD(T)": 11.73}, {"member": "e⁻ + PtCl(CO) → PtCl⁺ + CO + 2 e⁻", "ωB97M-V": 12.0, "PBE0-D3(BJ)": 12.31, "r²SCAN-D4": 12.46, "B2GP-PLYP-D3(BJ)": 12.31, "CCSD(T)": 12.13}, {"member": "e⁻ + PtCl2(CO) → PtCl2⁺ + CO + 2 e⁻", "ωB97M-V": 12.05, "PBE0-D3(BJ)": 12.14, "r²SCAN-D4": 12.21, "B2GP-PLYP-D3(BJ)": 12.23, "CCSD(T)": 12.19}], "agreement": {"margin": 0.05, "all methods": {"on_each_member's_sign": {"agree": 3, "disagree": 0}, "on_each_pair's_order": {"agree": 0, "disagree": 3}}, "PBE0-D3(BJ) against ωB97M-V": {"on_each_member's_sign": {"agree": 3, "disagree": 0}, "on_each_pair's_order": {"agree": 2, "disagree": 0, "too_close_to_tell": 1}, "mean_difference": 0.387, "mean_absolute_difference_as_percent_of_the_mean_size": 3.3, "mean_absolute_difference_in_changes_between_members_as_percent_of_their_mean_size": 77.9}, "r²SCAN-D4 against ωB97M-V": {"on_each_member's_sign": {"agree": 3, "disagree": 0}, "on_each_pair's_order": {"agree": 0, "disagree": 2, "too_close_to_tell": 1}, "mean_difference": 0.65, "mean_absolute_difference_as_percent_of_the_mean_size": 5.5, "mean_absolute_difference_in_changes_between_members_as_percent_of_their_mean_size": 136.0}, "B2GP-PLYP-D3(BJ) against ωB97M-V": {"on_each_member's_sign": {"agree": 3, "disagree": 0}, "on_each_pair's_order": {"agree": 2, "disagree": 0, "too_close_to_tell": 1}, "mean_difference": 0.423, "mean_absolute_difference_as_percent_of_the_mean_size": 3.6, "mean_absolute_difference_in_changes_between_members_as_percent_of_their_mean_size": 69.8}, "CCSD(T) against ωB97M-V": {"on_each_member's_sign": {"agree": 3, "disagree": 0}, "on_each_pair's_order": {"agree": 2, "disagree": 0, "too_close_to_tell": 1}, "mean_difference": 0.27, "mean_absolute_difference_as_percent_of_the_mean_size": 2.3, "mean_absolute_difference_in_changes_between_members_as_percent_of_their_mean_size": 47.7}}}, {"quantity": "the threshold at 0 K of dissociative attachment, with the electron on what remains, in eV", "methods_and_checks": ["A threshold is the least energy that an electron has to bring for the parts at rest, with no barrier or resonance calculated, and a negative one means that the step gives out energy. Single points in PySCF, in a triple-zeta basis with diffuse functions (quadruple zeta for CCSD(T)), on ωB97X-D3(BJ) structures, with a shared spin–orbit shift and, unless the value is vertical, zero-point energy. A member may never have been made. Each ion has the lowest form that any start reached. Other isomers weren't searched for, and may lie lower. Thresholds of attachment aren't checked against measurements."], "members": [{"member": "e⁻ + Pt(CO) → Pt⁻ + CO", "note": "The spin–orbit shift, which is only rough for a transition metal's ions, is 0.35 eV for this value.", "ωB97M-V": 0.79, "PBE0-D3(BJ)": 1.06, "r²SCAN-D4": 1.25, "B2GP-PLYP-D3(BJ)": 1.07, "CCSD(T)": 0.74}, {"member": "e⁻ + PtCl(CO) → PtCl⁻ + CO", "ωB97M-V": 0.41, "PBE0-D3(BJ)": 0.67, "r²SCAN-D4": 0.73, "B2GP-PLYP-D3(BJ)": 0.4, "CCSD(T)": 0.17}, {"member": "e⁻ + PtCl2(CO) → PtCl2⁻ + CO", "ωB97M-V": -2.13, "PBE0-D3(BJ)": -1.67, "r²SCAN-D4": -1.46, "B2GP-PLYP-D3(BJ)": -1.76, "CCSD(T)": -2.02}], "agreement": {"margin": 0.05, "all methods": {"on_each_member's_sign": {"agree": 3, "disagree": 0}, "on_each_pair's_order": {"agree": 3, "disagree": 0}}, "PBE0-D3(BJ) against ωB97M-V": {"on_each_member's_sign": {"agree": 3, "disagree": 0}, "on_each_pair's_order": {"agree": 3, "disagree": 0}, "mean_difference": 0.33, "mean_absolute_difference_as_percent_of_the_mean_size": 29.7, "mean_absolute_difference_in_changes_between_members_as_percent_of_their_mean_size": 6.8}, "r²SCAN-D4 against ωB97M-V": {"on_each_member's_sign": {"agree": 3, "disagree": 0}, "on_each_pair's_order": {"agree": 3, "disagree": 0}, "mean_difference": 0.483, "mean_absolute_difference_as_percent_of_the_mean_size": 43.5, "mean_absolute_difference_in_changes_between_members_as_percent_of_their_mean_size": 12.0}, "B2GP-PLYP-D3(BJ) against ωB97M-V": {"on_each_member's_sign": {"agree": 3, "disagree": 0}, "on_each_pair's_order": {"agree": 3, "disagree": 0}, "mean_difference": 0.213, "mean_absolute_difference_as_percent_of_the_mean_size": 19.8, "mean_absolute_difference_in_changes_between_members_as_percent_of_their_mean_size": 13.0}, "CCSD(T) against ωB97M-V": {"on_each_member's_sign": {"agree": 3, "disagree": 0}, "on_each_pair's_order": {"agree": 3, "disagree": 0}, "mean_difference": -0.06, "mean_absolute_difference_as_percent_of_the_mean_size": 12.0, "mean_absolute_difference_in_changes_between_members_as_percent_of_their_mean_size": 12.0}}}]}